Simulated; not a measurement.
{"formula": "Co2Ta9S6", "space_group": "P-62m", "property": "band gap", "method": {"name": "HSE06, without phonons or spin–orbit coupling", "program": "dft", "known_error": "In our tests HSE06 left no gap in two magnets that are measured to have one of about 1 eV or more."}, "notes": ["The calculation keeps the crystal's symmetry, so it could miss a gap that needs orbitals or charges to order, or atoms to pair.", "Spin–orbit coupling, which is left out, can open a gap in a partly filled 4d or 5d shell.", "The remaining notes are on the crystal's structure and ground state.", "A measured crystal that otherwise matches it is reported with a distortion to a lower symmetry, which the calculated one lacks.", "r²SCAN can give a metal moments that are too large, or that the real one lacks, and can choose the wrong order."], "caution": "The crystal's structure or ground state is in some doubt; see the notes after the results.", "values": {"band_gap_eV": 0.0}, "structure": {"cell": {"a": 10.224, "c": 3.346}, "sites": [["Co", "2c", "1/3", "2/3", 0], ["Ta", "3f", 0.4556, 0, 0], ["Ta", "6k", 0.2002, 0.737, 0.5], ["S", "3f", 0.7037, 0, 0], ["S", "3g", 0.2728, 0, 0.5]], "relaxed_in": "r²SCAN", "starting_structure": "a calculated one from the Materials Project"}, "ground_state": {"method": "r²SCAN", "program": "dft", "energy_above_hull_meV_per_atom": 0, "band_gap_eV": 0.0, "band_gap_with_spin_orbit_eV": 0.0, "magnetic_order": "antiferromagnetic"}, "notes_on_the_results": {"notes": ["The remaining notes are on the crystal's structure and ground state.", "In its magnetic order, a distortion shifts atoms by up to 0.01 Å, which is averaged out in the structure that is given."]}, "run_times": {"this_property": ["HSE06 single point with band energies, 2 runs (34 atoms, 16 k-points, bands at 6 k-points, spin-polarised): 14 to 33 min each on 32 vCPUs (AMD EPYC).", "PBEsol+U single point, 7 runs (34 atoms, 9 k-points, spin-polarised): 47 to 89 s each on 4 vCPUs (AMD EPYC), summing to 7.1 min.", "PBEsol+U search for the lowest filling of the orbitals (34 atoms, 9 k-points, spin-polarised, light settings): 9.8 min on 4 vCPUs (AMD EPYC).", "Together these used 26 vCPU-hours."]}}